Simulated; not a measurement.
{"formula": "Ba2SiSe4", "space_group": "P2_1/m", "property": "surface energy and band edges", "of": {"face": "(1 0 -1)", "termination": "Ba, with Se at 0.39 Å beneath it as cut"}, "method": {"name": "r²SCAN+rVV10 on a slab, with HSE06 for the band edges that are marked so", "program": "dft", "known_error": "In our tests on ten faces, ionisation energies were on average 0.4 eV off in HSE06 and 0.8 in r²SCAN, and up to 1.1 and 1.7 too low (MgO), and seven faces' affinities 0.3 and 0.4 eV off on average, and up to 0.9 and 1.2; the surface energy is untested."}, "notes": ["The cut breaks 12.0 Ba–Se (3.31 to 3.70 Å) bonds per nm², for the two new faces together.", "The slab is bare and stoichiometric. A learned potential (PET-OMat) chose its cut and starting positions, from which r²SCAN+rVV10 relaxed it, with its middle held. A reconstruction may have been missed.", "The remaining notes are on the crystal's structure and ground state.", "The gap in r²SCAN+rVV10 is typically 20 to 30% too narrow, by our tests."], "caution": "The crystal's structure or ground state is in some doubt; see the notes after the results.", "structure": {"cell": {"a": 6.878, "b": 7.03, "c": 9.194, "beta": 109.24}, "sites": [["Ba", "2e", 0.2088, 0.25, 0.0415], ["Ba", "2e", 0.2956, 0.25, 0.5813], ["Si", "2e", 0.8007, 0.25, 0.2148], ["Se", "2e", 0.589, 0.25, 0.3595], ["Se", "2e", 0.6444, 0.25, 0.9534], ["Se", "4f", 0.0112, 0.5052, 0.277]], "relaxed_in": "r²SCAN+rVV10", "starting_structure": "a calculated one from the Materials Project", "slab": {"atoms": 42, "thickness_A": 18.9, "surface_cell": {"a": 7.03, "b": 9.5, "gamma": 90.0}}}, "values": {"surface_energy_J_per_m2": 0.37, "ionisation_energy_eV": 4.35, "electron_affinity_eV": 1.59, "ionisation_energy_hse06_eV": 4.63, "electron_affinity_hse06_eV": 1.38, "gap_at_face_eV": 2.76, "tensile_surface_stress_averaged_over_directions_N_per_m": 0.2, "outer_atoms_move_out_from_slab_middle_A": {"Ba": -0.23}}, "ground_state": {"method": "r²SCAN+rVV10", "program": "dft", "energy_above_hull_meV_per_atom": 0, "magnetic_order": "none"}, "notes_on_the_results": {"notes": ["The remaining notes are on the crystal's structure and ground state.", "Learned potentials relaxed some other structures of this formula and put them higher, and DFT didn't calculate them, so one may still be lower."]}, "run_times": {"this_property": ["The learned potential PET-OMat, first guess at the structure, which DFT may not use (14 atoms): 7 s on 4 vCPUs (Intel Xeon).", "The learned potential PET-OMat, screening and relaxations of candidate slabs, 3 runs (at most 128 atoms): from 33 s (1 face) to 3.7 min (14 faces) on 16 vCPUs (Intel Xeon), summing to 5.0 min.", "r²SCAN+rVV10 relaxation in a fixed cell, 6 runs (cell with vacuum): from 17 s (28 atoms, 9 k-points, 5 steps) to 46 s (42 atoms, 6 k-points, 5 steps) on 16 vCPUs (AMD EPYC), summing to 2.9 min.", "r²SCAN+rVV10 single point, 7 runs (cell with vacuum): from 13 s (28 atoms, 9 k-points) to 27 s (42 atoms, 9 k-points) on 16 vCPUs (AMD EPYC), summing to 2.1 min.", "r²SCAN+rVV10 single point, 5 runs: from 12 s (14 atoms, 3×3×3 k-mesh) to 22 s (28 atoms, 4 k-points, cell with vacuum) on 4 vCPUs (AMD EPYC), summing to 81 s.", "r²SCAN+rVV10 single point with band energies, 3 runs (42 atoms, cell with vacuum): from 48 s (9 k-points, bands at 14 k-points) to 70 s (6 k-points, bands at 17 k-points) on 16 vCPUs (AMD EPYC), summing to 3.0 min.", "r²SCAN+rVV10 single point with band energies, 2 runs (14 atoms, bands at 1 k-point): 10 s (24 k-points) and 11 s (3×3×3 k-mesh) on 4 vCPUs (AMD EPYC).", "HSE06 single point with band energies (14 atoms, 24 k-points, bands at 1 k-point): 34 s on 16 vCPUs (AMD EPYC).", "HSE06 single point, 3 runs (28 atoms, 4 k-points, cell with vacuum): 13 to 19 min each on 16 vCPUs (AMD EPYC), summing to 45 min.", "Together these used 16 vCPU-hours.", "These runs were for 3 cuts of its faces together."]}}